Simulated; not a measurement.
{"material": "amorphous Si₇₄H₂₁C₅ at 2.117 g/cm³", "family": "covalent amorphous films", "design": {"base": "Si", "second": "H", "second_percent": 21, "third": "C", "third_percent": 5, "fourth": null, "fourth_percent": 0, "packing": 94}, "nominal_atomic_percent": {"C": 5.0, "H": 21.0, "Si": 74.0}, "method": "One cell of this glass, which learned potentials quenched from the melt and DFT then relaxed. One cell's values scatter about the glass's. Springs hindered gas molecules from forming while it was hot, and where there is Si they also hinder any O from bonding to C or H. The density is an input. So fast a quench leaves far more dangling bonds than a real film has, and the composition may really crystallise or unmix. VASP then calculated the cells in r²SCAN+rVV10 at one k-point, without spin. A cell counts as relaxed if no force is over 0.15 eV/Å. A learned potential proposes how the ions follow a strain or a field, and directions in which it slides are pinned. That can leave one cell's modulus a fifth too high. The moduli are Voigt's averages, an upper bound. Neighbours are counted within 0.4 Å of the sum of their covalent radii but not across four-membered rings, and their means are over the atoms other than hydrogen. The mean bond length averages each kind of bond's median, and leaves out bonds to hydrogen. The formation energy is from the elements' crystals and molecules, whose runs had their own cutoff and k-meshes, with no correction. The electrons' responses are plain r²SCAN's. The spectrum is of independent electrons on a finer mesh, with the empty bands raised by HSE06's shift. The index is at 633 nm, from ε∞ in a finite field, with that spectrum's dispersion. A defect's absorption can pull a cell's index below √ε∞.", "check_against_measurements": {"summary": "Against measurements on deposited films, at their measured densities, this method's mean error, and its root-mean-square error in a change, were: Young's modulus 15% high and 31% (9 cases, and 4 with no value); index 31% high and 76% (10 cases, and 7 with no value); dielectric constant κ 4% low and 23% (13 cases, and 1 with no value). Over amorphous materials of all sorts, they were 1% high and 2% for 50 bond lengths, and 1% high and 13% for 53 coordination numbers. The index did no better than predicting no change. No formation energy or thermal conductivity was compared.", "properties": {"Young's modulus": {"bar": "missed, with an error in a change of 31%, against a bar of 22% and 143% for predicting no change", "least_change_taken_as_resolved": "37%"}, "dielectric constant κ": {"bar": "missed, with an error in a change of 23%, against a bar of 15% and 40% for predicting no change", "least_change_taken_as_resolved": "27%"}, "mean bond length": {"bar": "missed, with an error in a change of 2.7% among films, against a bar of 2% and 22% for predicting no change", "least_change_taken_as_resolved": "4%"}, "mean coordination number": {"bar": "missed, with an error in a change of 13% (15% among films), against a bar of 10% and 69% for predicting no change", "least_change_taken_as_resolved": "17%"}}, "failed": {"refractive index": "an error in a change of 76%, against a bar of 3.5% and 18% for predicting no change"}}, "caution": "Some of these results are doubtful; see the notes after them.", "atoms_in_the_cell": {"C": 6, "H": 24, "Si": 85}, "density_g_per_cm3": 2.117, "youngs_modulus_gpa": 84.927, "mean_coordination": 3.967, "mean_bond_length_angstrom": 2.31, "formation_energy_ev_per_atom": 0.208, "pressure_gpa": 1.99, "bulk_modulus_gpa": 54.848, "shear_modulus_gpa": 34.191, "failures": [], "structure_from_the_learned_potential": {"cubic_cell_side_angstrom": 12.489, "positions_angstrom": {"C": [[6.304, 1.648, 0.502], [10.776, 10.685, 11.356], [9.983, 6.171, 10.427], [6.646, 2.637, 11.839], [9.082, 6.789, 11.509], [6.283, 0.365, 12.135]], "H": [[1.846, 6.541, 0.759], [10.735, 11.543, 12.036], [1.752, 5.542, 9.495], [10.011, 6.886, 9.598], [9.839, 9.53, 1.112], [8.1, 7.034, 11.096], [9.511, 7.714, 11.905], [6.231, 7.337, 9.657], [7.224, 10.561, 1.23], [5.745, 12.002, 0.039], [6.983, 4.198, 1.764], [5.279, 6.655, 11.454], [7.862, 4.481, 10.016], [7.698, 2.58, 11.576], [8.925, 6.123, 12.359], [6.298, 9.733, 12.331], [10.167, 9.902, 11.805], [8.372, 4.023, 0.6], [8.756, 6.179, 3.141], [6.345, 3.677, 11.94], [6.984, 7.522, 2.555], [7.304, 0.036, 11.904], [8.386, 11.049, 10.157], [5.274, 1.855, 0.825]], "Si": [[10.682, 10.305, 5.858], [11.969, 4.427, 3.903], [0.566, 0.397, 2.891], [3.847, 7.913, 2.882], [1.15, 1.542, 0.88], [3.481, 2.158, 10.654], [9.826, 11.166, 9.783], [11.535, 6.162, 7.059], [2.946, 1.135, 6.3], [6.076, 4.462, 2.913], [7.261, 1.206, 2.213], [2.775, 7.716, 0.772], [10.234, 0.845, 9.013], [1.263, 11.73, 10.064], [10.786, 12.306, 2.8], [11.762, 5.989, 11.068], [2.677, 5.782, 8.234], [5.766, 0.113, 8.682], [8.976, 3.319, 5.912], [11.922, 8.146, 8.264], [0.748, 4.62, 7.282], [11.432, 6.48, 4.766], [3.419, 11.182, 0.479], [0.462, 10.684, 5.817], [5.667, 1.435, 10.71], [10.654, 10.0, 2.261], [12.46, 1.719, 4.755], [0.341, 9.253, 2.377], [8.018, 8.823, 7.439], [3.236, 4.489, 4.644], [4.94, 9.829, 11.734], [9.64, 3.263, 0.441], [4.022, 3.279, 2.859], [3.899, 11.832, 7.434], [2.396, 0.398, 11.747], [0.927, 2.951, 8.805], [2.546, 6.714, 4.375], [1.322, 9.197, 7.325], [8.019, 10.864, 4.171], [0.717, 0.376, 6.482], [9.583, 9.201, 4.098], [9.54, 1.728, 2.202], [1.566, 9.707, 0.49], [0.069, 10.096, 11.181], [9.155, 1.165, 6.856], [7.039, 0.257, 6.701], [8.146, 6.767, 6.326], [4.606, 4.466, 8.497], [5.859, 6.805, 3.216], [7.004, 10.507, 6.142], [10.114, 9.625, 8.032], [0.073, 0.797, 8.676], [9.27, 6.954, 4.304], [5.193, 10.457, 9.526], [6.77, 3.551, 5.018], [4.784, 8.137, 6.838], [2.754, 10.305, 8.917], [12.204, 2.733, 11.923], [6.352, 1.342, 4.565], [0.566, 7.06, 3.236], [10.181, 2.592, 10.685], [4.724, 10.235, 5.926], [5.034, 4.599, 6.189], [9.756, 12.251, 4.98], [4.464, 11.767, 2.537], [0.364, 7.941, 10.379], [0.945, 4.288, 10.69], [6.119, 8.48, 8.71], [1.192, 3.646, 5.263], [5.961, 6.641, 5.559], [2.621, 7.452, 6.583], [2.375, 3.563, 1.222], [0.634, 5.011, 2.021], [3.664, 10.072, 3.835], [6.802, 11.457, 2.336], [9.31, 4.58, 9.661], [4.163, 7.633, 11.473], [2.633, 7.837, 9.71], [9.464, 5.092, 7.359], [1.409, 10.777, 3.735], [10.408, 2.773, 4.133], [3.123, 4.314, 11.611], [3.184, 2.592, 8.294], [4.101, 1.192, 4.015], [11.446, 4.733, 0.506]]}}, "structure_relaxed_by_dft": {"cubic_cell_side_angstrom": 12.489, "positions_angstrom": {"C": [[6.321, 1.663, 0.509], [10.739, 10.678, 11.393], [9.996, 6.161, 10.397], [6.659, 2.655, 11.839], [9.101, 6.829, 11.457], [6.317, 0.376, 12.143]], "H": [[1.91, 6.575, 0.703], [10.697, 11.544, 12.073], [1.496, 5.301, 8.426], [10.062, 6.853, 9.544], [9.842, 9.573, 1.126], [8.136, 7.11, 11.018], [9.565, 7.74, 11.859], [6.181, 7.393, 9.669], [7.119, 10.467, 1.277], [5.776, 12.023, 0.065], [6.924, 4.093, 1.766], [5.374, 6.748, 11.505], [7.858, 4.434, 9.959], [7.715, 2.61, 11.58], [8.895, 6.171, 12.307], [6.356, 9.941, 12.146], [10.124, 9.9, 11.85], [8.26, 4.019, 0.64], [8.78, 6.125, 3.12], [6.325, 3.689, 11.923], [7.023, 7.45, 2.562], [7.342, 0.052, 11.913], [8.338, 10.975, 10.172], [5.284, 1.861, 0.831]], "Si": [[10.657, 10.276, 5.855], [11.969, 4.466, 3.931], [0.627, 0.413, 2.918], [3.883, 7.926, 2.878], [1.149, 1.572, 0.899], [3.498, 2.152, 10.627], [9.782, 11.145, 9.817], [11.502, 6.233, 7.05], [2.929, 1.037, 6.429], [6.039, 4.403, 2.921], [7.291, 1.199, 2.201], [2.806, 7.764, 0.778], [10.179, 0.835, 9.069], [1.236, 11.706, 10.09], [10.84, 12.33, 2.802], [11.776, 5.91, 11.065], [2.936, 6.051, 8.298], [5.874, 0.155, 8.689], [8.987, 3.306, 5.896], [11.926, 8.144, 8.329], [0.508, 4.508, 7.341], [11.441, 6.54, 4.757], [3.419, 11.261, 0.486], [0.434, 10.645, 5.803], [5.684, 1.437, 10.711], [10.681, 10.018, 2.265], [0.028, 1.711, 4.81], [0.366, 9.258, 2.355], [8.046, 8.79, 7.425], [3.231, 4.52, 4.699], [4.936, 9.952, 11.685], [9.571, 3.33, 0.471], [3.948, 3.264, 2.914], [3.961, 11.689, 7.534], [2.371, 0.44, 11.734], [0.892, 2.895, 8.88], [2.555, 6.715, 4.323], [1.29, 9.176, 7.314], [8.025, 10.905, 4.167], [0.679, 0.318, 6.53], [9.558, 9.196, 4.073], [9.577, 1.759, 2.22], [1.604, 9.75, 0.488], [0.038, 10.085, 11.218], [9.185, 1.155, 6.863], [7.08, 0.218, 6.695], [8.146, 6.741, 6.306], [4.655, 4.447, 8.522], [5.869, 6.761, 3.208], [7.036, 10.479, 6.132], [10.123, 9.626, 8.051], [0.016, 0.746, 8.712], [9.256, 6.94, 4.271], [5.306, 10.525, 9.459], [6.771, 3.517, 5.021], [4.762, 8.113, 6.799], [2.656, 10.194, 8.961], [12.144, 2.779, 12.047], [6.375, 1.305, 4.57], [0.567, 7.08, 3.208], [10.171, 2.6, 10.742], [4.761, 10.208, 5.915], [5.043, 4.566, 6.206], [9.795, 12.253, 4.977], [4.449, 11.792, 2.575], [0.341, 7.907, 10.461], [0.943, 4.183, 10.77], [6.112, 8.476, 8.659], [1.185, 3.682, 5.307], [5.958, 6.606, 5.557], [2.573, 7.436, 6.519], [2.379, 3.605, 1.184], [0.615, 5.015, 2.025], [3.671, 10.07, 3.842], [6.779, 11.46, 2.331], [9.32, 4.563, 9.654], [4.265, 7.729, 11.538], [2.638, 7.83, 9.876], [9.459, 5.079, 7.348], [1.422, 10.77, 3.737], [10.465, 2.765, 4.161], [3.182, 4.358, 11.549], [3.136, 2.619, 8.3], [4.091, 1.171, 4.107], [11.349, 4.805, 0.591]]}}, "notes_on_the_results": {"known_limit": "A later test found that the cells of amorphous Si₇₄H₂₁C₅ at 2.117 g/cm³ (a packing of 94) have partly unmixed. On average, Si is 99% of the atoms in a cell's richer half and 53% in the other, where a random mix would give about 81% and 67%. The means over the cells may therefore depend on their size, and needn't be a uniform film's. "}, "run_times": ["melt and quenches on learned NEPs in LAMMPS, and an anneal on PET-MAD-S 1.6, 6 runs (113 to 115 atoms): 3,133 to 6,005 s each on 4 vCPUs (AMD EPYC, Intel Xeon).", "r²SCAN+rVV10 relaxation in VASP, 6 runs (113 to 115 atoms): 473 to 1,013 s each on 16 vCPUs (AMD EPYC, Intel Xeon).", "r²SCAN response to a field in VASP, 3 runs (113 to 115 atoms): 1,235 to 3,088 s each on 16 vCPUs (AMD EPYC, Intel Xeon).", "r²SCAN+rVV10 force constants in VASP, 3 runs (113 to 115 atoms): 813 to 899 s each on 16 vCPUs (AMD EPYC, Intel Xeon).", "r²SCAN+rVV10 elastic constants in VASP, 6 runs (113 to 115 atoms): 620 to 1,415 s each on 16 vCPUs (Intel Xeon).", "HSE06 levels in VASP, 4 runs (113 to 115 atoms): 132 to 867 s each on 16 vCPUs (AMD EPYC, Intel Xeon).", "r²SCAN optical spectrum in VASP, 4 runs (113 to 115 atoms): 540 to 844 s each on 16 vCPUs (AMD EPYC, Intel Xeon).", "r²SCAN response to a field in VASP, with no result: 46 s on 16 vCPUs (Intel Xeon)."]}